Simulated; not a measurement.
{"formula": "Cs2AcPu2O7", "space_group": "P1", "property": "refractive index and optical absorption", "method": {"name": "r²SCAN by independent particles, moved to HSE06's gap, without excitons, local fields, phonons or spin–orbit coupling", "program": "dft", "known_error": "We have no test on magnets, and in our tests on 54 other crystals with direct gaps over 1.2 eV, it missed the refractive index measured below the gap by 3% on average."}, "notes": ["Spin–orbit coupling, which is left out, splits a partly filled f shell, and may change the gap and this spectrum markedly.", "The onsets share the error of HSE06's gap. We have no test on such magnets, and in our tests on four magnetic dioxides of actinides HSE06 missed the measured gap by 0.3 eV on average.", "The remaining notes are on the crystal's structure and ground state.", "A partly filled 5f shell has several states in r²SCAN, and a calculation can end in one that is up to 0.1 eV per atom above the lowest, with another gap and another ranking of the magnetic orders. An order of the 5f electrons can distort a crystal far more here than it really does: in our tests it strained a cubic one by 3.5%.", "r²SCAN puts the filled 5f levels of plutonium too high and the empty ones too low, so the real gap may be much wider than r²SCAN's, as it was by 1.5 to 2 eV in our tests of three dioxides.", "With spin–orbit coupling a gap in r²SCAN is usually too narrow, so it needn't be nearer the real one than the gap without.", "r²SCAN can choose the wrong magnetic order, or give one to a crystal that really has none."], "caution": "Some of these results are doubtful; see the notes after them.", "values": {"refractive_index_at_long_wavelengths": 2.01, "electronic_permittivity": 4.06, "refractive_index_at_589_nm": 2.1, "refractive_index_at_589_nm_by_polarisation": {"at 5° from b": 1.98, "at 5° from a": 2.07, "perpendicular to the ab plane": 2.24}, "birefringence_at_long_wavelengths": 0.182, "birefringence_at_589_nm": 0.259, "abbe_number": null, "onset_of_direct_absorption_at_1_per_μm_eV": 2.62, "onset_above_band_gap_eV": 0.32, "onset_of_direct_absorption_at_10_per_μm_eV": 3.28, "direct_absorption_at_589_nm_per_μm": 0, "efficiency_of_an_ideal_solar_cell_0.5_μm_thick_by_direct_absorption_percent": 9.0}, "structure": {"cell": {"a": 4.392, "b": 4.393, "c": 12.208, "alpha": 100.27, "beta": 100.22, "gamma": 90.02}, "sites": [["Cs", "1a", 0, 0, 0], ["Cs", "1a", 0.3891, 0.3881, 0.7743], ["Ac", "1a", 0.177, 0.1847, 0.3904], ["Pu", "1a", 0.6034, 0.6027, 0.2058], ["Pu", "1a", 0.7946, 0.7905, 0.5719], ["O", "1a", 0.1323, 0.6352, 0.251], ["O", "1a", 0.2849, 0.7818, 0.5459], ["O", "1a", 0.5125, 0.5135, 0.0327], ["O", "1a", 0.6421, 0.1301, 0.2516], ["O", "1a", 0.729, 0.7181, 0.402], ["O", "1a", 0.7964, 0.2792, 0.5458], ["O", "1a", 0.8683, 0.8686, 0.7374]], "relaxed_in": "r²SCAN", "starting_structure": "a calculated one from the Alexandria database"}, "ground_state": {"method": "r²SCAN", "program": "dft", "energy_above_hull_meV_per_atom": 23, "magnetic_order": "antiferromagnetic"}, "notes_on_the_results": {"notes": ["Every transition is moved up by 1.78 eV, which makes the least direct gap 2.53 eV, as in HSE06. The band gap in HSE06 is 2.31 eV, and without phonons nothing is absorbed between the two.", "The transition across r²SCAN's least direct gap is forbidden or nearly so: its Kane energy 2|p|²/m is under 0.01 eV. No transition at that point up to 3.0 eV higher has a mean Kane energy of 1 eV.", "Some polarisation reaches 1 per μm at 2.61 eV, and at 3.43 eV all of them do, a spread of 0.82 eV. The first polarisation lies perpendicular to the ab plane and the last along b, 88° apart.", "Up to 10 eV, the mean ε₂, smoothed by 0.1 eV, has 5 peaks, of which the lowest in energy and the most prominent are 0.65 at 2.8 eV, 1.3 at 3.4 eV, 2.9 at 6.4 eV and 3.4 at 8.0 eV.", "The mean index rises by 0.1314 from 656 to 486 nm, for an Abbe number of 8.4, which doesn't count, since the crystal absorbs at or near those wavelengths.", "Sunlight (AM1.5G) offers 8.9 mA/cm² above the band gap of 2.31 eV, of which a film 500 nm thick on a mirror, with no reflection at its front, absorbs 4.9 by direct transitions. With only the radiative loss of a perfect absorber with that gap, a film's efficiency would be 9.0%. That is as uncertain as the absorption near the edge.", "The shift exceeds the gap that it corrects, so the strength of the absorption near the edge is uncertain. Where that absorption is strong, the index is uncertain too, even at long wavelengths. In a magnet one shift for all transitions is crude, and those within an ion's own shell, which colour many such crystals, are missing. With Pu, spin–orbit coupling could lower the edge by anything from almost nothing to about 1.2 eV, and no value from this spectrum is corrected for that. If p, d or f levels of Pu form a band edge, spin–orbit coupling mixes them, which can brighten a weak or forbidden transition, though not one that parity forbids, and can shrink the spread between polarisations. r²SCAN misplaces the f levels of Pu, so the transitions from or to them are unreliable.", "The remaining notes are on the crystal's structure and ground state.", "The crystal's relaxation began in space group I4/mmm with 12 atoms in the primitive cell, and didn't keep that symmetry.", "The ground state's moments on plutonium are the spins alone, without the orbital moments that spin–orbit coupling brings. The real moments on plutonium, and their order, may be quite different, or they may vanish."]}, "run_times": {"this_property": ["HSE06 single point with band energies, 2 runs (24 atoms, 12 k-points, bands at 1 k-point, spin-polarised): 34 to 39 min each on 32 vCPUs (Intel Xeon).", "PBEsol+U single point, 2 runs (24 atoms, 8 k-points, spin-polarised): 50 to 84 s each on 4 vCPUs (Intel Xeon).", "PBEsol+U search for the lowest filling of the orbitals (24 atoms, 8 k-points, spin-polarised, light settings): 14 min on 4 vCPUs (Intel Xeon).", "r²SCAN single point with independent-particle optics, with its SCF unconverged, 2 runs (24 atoms, 100 k-points, spin-polarised): 7.1 min (1 k-point for the optics, 106 empty bands) and 15 min (161 empty bands) on 16 vCPUs (Intel Xeon).", "r²SCAN single point with independent-particle optics, 2 runs (24 atoms, 100 k-points, spin-polarised): 9.9 min (1 k-point for the optics, 106 empty bands) and 96 min (161 empty bands, k·p interpolation between the k-points) on 32 vCPUs (Intel Xeon).", "Together these used 102 vCPU-hours."]}}